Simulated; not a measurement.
{"formula": "YScRh2", "space_group": "Fm-3m", "property": "relaxed structure and formation energy", "method": {"name": "r²SCAN", "program": "dft", "known_error": "On alloys and other crystals with few anions or none in our tests, it missed measured formation enthalpies by 0.05 eV per atom and volumes by 1.5% on average. Its competing phases and elements may have used any of our builds. Put on one zero, their energies agreed within 0.13 meV per atom in nine of ten, but about one magnetic run in fifty ended in another state."}, "notes": ["A learned potential took the relaxation's first steps, and DFT finished it. No distortion of lower symmetry was looked for, except any that an order of spins or orbitals brings, so the crystal may be unstable against one.", "The hull is built from a list of measured and predicted phases of these elements, in the same method. Most of those were relaxed by a learned potential and then loosely by DFT, which in a few left the potential's cell as it was.", "In our tests the cohesive energies of 22 transition metals missed by 0.4 eV per atom on average, and a compound carries its elements' errors in proportion.", "The states at the Fermi level are averaged over about 0.1 eV.", "The formation energy is relative to hcp Y (ferromagnetic in r²SCAN, unlike the real metal; the moments lower that metal by about 40 meV per Y atom), hcp Sc (ferromagnetic in r²SCAN, unlike the real metal; the moments lower that metal by about 40 meV per Sc atom) and fcc Rh.", "Our list of phases has no other structure of this formula, so none was compared."], "structure": {"cell": {"a": 6.635}, "sites": [["Y", "4a", 0, 0, 0], ["Sc", "4b", 0.5, 0.5, 0.5], ["Rh", "8c", 0.25, 0.25, 0.25]], "relaxed_in": "r²SCAN", "before_relaxation": {"source": "a calculated one from the Alexandria database", "space_group": "Fm-3m", "cell": {"a": 6.675}, "sites": [["Y", "4a", 0, 0, 0], ["Sc", "4b", 0.5, 0.5, 0.5], ["Rh", "8c", 0.25, 0.25, 0.25]]}}, "values": {"formation_energy_eV_per_atom": -0.933, "energy_above_hull_meV_per_atom": 42, "cohesive_energy_eV_per_atom": 5.69, "band_gap_eV": 0.0, "states_at_fermi_level_per_eV_per_atom": 0.35, "unenhanced_sommerfeld_coefficient_mJ_per_K2_per_mol_of_atoms": 0.83, "density_g_per_cm3": 7.72, "volume_Å3_per_atom": 18.25, "magnetic_order": "none", "dimensions_of_bonding": 3, "is_polar": false, "nearest_neighbours_Å": {"Sc–Rh": 2.87, "Y–Rh": 2.87}, "neighbours": {"Y": "8 Rh at 2.87 Å and 6 Sc at 3.32 Å", "Sc": "8 Rh at 2.87 Å and 6 Y at 3.32 Å", "Rh": "4 Y at 2.87 Å, 4 Sc at 2.87 Å and 6 Rh at 3.32 Å"}, "lowest_mixture_of_other_formulas": [{"formula": "ScRh", "space_group": "Pm-3m", "share_of_atoms": 0.5, "formation_energy_eV_per_atom": -1.075, "structure_is_from": "the Materials Project"}, {"formula": "YRh", "space_group": "Pm-3m", "share_of_atoms": 0.5, "formation_energy_eV_per_atom": -0.874, "structure_is_from": "the Materials Project"}], "energy_above_that_mixture_meV_per_atom": 42}, "notes_on_the_results": {"notes": ["The relaxed crystal is itself among the listed phases, one built by analogy.", "No lower state came from starting with parallel spins."]}, "run_times": {"relaxation_and_ground_state": ["The learned potential PET-MAD, first guess at the structure, which DFT may not use (4 atoms): 11 s on 4 vCPUs (AMD EPYC).", "r²SCAN single point, 4 runs (4 atoms): from 4 s (432 k-points, light settings) to 10 s (432 k-points, spin-polarised, light settings) on 4 vCPUs (Intel Xeon), summing to 27 s.", "r²SCAN relaxation, 2 runs (4 atoms): 9 s (8×8×8 k-mesh, 3 steps) and 15 s (14×14×14 k-mesh, 4 steps) on 4 vCPUs (Intel Xeon).", "r²SCAN single point with band energies (4 atoms, 9×9×9 k-mesh, bands at 108 k-points): 11 s on 4 vCPUs (Intel Xeon).", "Together these used 4.9 vCPU-minutes."]}}